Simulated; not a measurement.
{"conductor": "CuAl2 (θ phase)", "boundary": "Σ5 (310)[001] symmetric tilt boundary", "disorientation_deg": 36.9, "guest": "Si in place of Cu", "series": ["The resistance that guests add to the Σ5 (310)[001] symmetric tilt boundary of CuAl2 (θ phase)", "The resistance that Si adds to conductors' grain boundaries"], "method": "Landauer transmission at zero bias between two semi-infinite perfect crystals, from plane-wave PAW DFT in our DFT code, in r²SCAN, PBEsol and LAK (the meta-GGA of Lebeda, Aschebrock and Kümmel), all on one structure. The junction's potential comes from a slab of 162 atoms, with about 15 Å or more of each crystal, k-points that span 38 Å or more, a Gaussian smearing of 0.1 eV and no search for lower electronic states. Each crystal's potential comes from a bulk run of its own. The plane waves fade out smoothly around 450 eV in r²SCAN, 360 eV in PBEsol and 570 eV in LAK. The conductance per area, G, is averaged over the electrons' energies at 300 K, with the atoms at rest, and is summed over 1,242 inequivalent k-points in r²SCAN, which the program refined. With G₁ and G₂ the perfect crystals' ballistic conductances, the specific resistance is 1/G − (1/G₁ + 1/G₂)/2, a formula that takes the arriving electrons' directions to be randomised. 1 fΩ m² is 10⁻¹⁵ Ω m². Those sizes and methods are of the cell with 2.2 guests per nm². The clean boundary has the same cutoffs, in its own repeat.", "structure_found_by": "The clean boundary is flat, ordered and at 0 K. 829 trials on interatomic potentials, ranked by the learned potential PET-MAD, proposed its forms, at the crystal's own composition. r²SCAN relaxed the best in a periodic bicrystal, whose boundaries are about 13 Å apart, and this is the lowest that ended soundly, or the simplest that ties with it. It was then set between two perfect crystals at r²SCAN's lattice, which were held at the offset of that bicrystal's grains, and r²SCAN relaxed the 21 Å between them again, in a slab with about 7 Å or more of each. At 1.1 guests per nm², a learned potential proposed the guest's sites, r²SCAN relaxed 3 of them, and the lowest sound one was taken. Each denser cell starts from that site in a smaller repeat, with no new search, so it needn't be the lowest form at its coverage, and whether it would form wasn't calculated. Every cell was relaxed as a bicrystal with guests at one of its two boundaries, whose grains could part and slide, and then between perfect crystals as the clean one was. The guests are an ordered array, and not a random one. The dilute guest had no moment over 0.1 μB, so no cell has spin.", "tests": "On 15 ordered grain boundaries in 11 conductors, 25 Å of each crystal in the slab changed the resistance by at most 0.5%. Relaxing a region about 10 Å thicker around each of those boundaries changed its resistance by at most 2%. As a second code, SIESTA with TBtrans repeated 200 of our smaller ordered boundaries in PBEsol, on the same structures and by the same formula. Of those, 95 had a guest, and 183 were drawn at random. It gave no result on 2 more. Our DFT code's whole resistance differed from SIESTA's by a median 1.3%, and by at most 20%. In seven null tests, in which the guest was the host's own atom in a shaken supercell, the resistance came within 1.5% of the clean boundary's, and our margin for a real change is twice that. Without the refined run, what the guests add in the main method moved by a median 0.2% of the clean boundary's resistance, and by at most 3%, in 51 cells of 19 cases. A null test at copper's coherent twin was then 3.6% off, so without that run the margin is 7% at a boundary that reflects under a tenth.", "lab_check": "We found no usable measurement of what a known amount of an impurity adds to a boundary's resistance. On elemental metals' clean boundaries this method missed its lab check, as in earlier studies, since real polycrystals resisted up to several times as much.", "doubts": ["Some of these results are doubtful; see the notes after them."], "the_dilute_site": {"about": "In r²SCAN, PBEsol and RPBE, on r²SCAN's structures, scaled to each method's lattice, at a fixed length and at 0 K. A negative energy favours the boundary over the guest's lowest such site in the bulk. In 20 tests, twice the area moved such an energy by about 0.04 eV on average (3 to 6% of the mean size), and by 0.2 eV at most. The lab check above isn't of these energies.", "sort": "in place of Cu", "distance_from_the_boundary's_plane_A": 2.0, "segregation_energy_eV": {"r²SCAN": -0.03, "PBEsol": 0.02, "RPBE": 0.01}}, "by_coverage": [{"guests_per_nm2": 1.1, "guests'_spacing_along_their_rows_and_between_those_A": [9.6, 9.5], "doubts": ["Some of these results are doubtful; see the notes after them."], "results": {"r²SCAN": {"specific_resistance_fOhm_m2": 0.57, "conductance_per_fOhm_m2": 0.6064, "perfect_crystal's_ballistic_conductance_per_fOhm_m2": 0.926, "percent_of_channels_reflected": 34.5, "program's_estimate_of_the_k_sum's_error_in_the_conductance_percent": 0.7}, "PBEsol": {"specific_resistance_fOhm_m2": 0.517, "conductance_per_fOhm_m2": 0.6402, "perfect_crystal's_ballistic_conductance_per_fOhm_m2": 0.957, "percent_of_channels_reflected": 33.1, "program's_estimate_of_the_k_sum's_error_in_the_conductance_percent": 0.7}, "LAK": {"specific_resistance_fOhm_m2": 0.591, "conductance_per_fOhm_m2": 0.5917, "perfect_crystal's_ballistic_conductance_per_fOhm_m2": 0.91, "percent_of_channels_reflected": 35.0, "program's_estimate_of_the_k_sum's_error_in_the_conductance_percent": 0.7}}, "clean_boundary's_specific_resistance_fOhm_m2": {"r²SCAN": 0.502, "PBEsol": 0.447, "LAK": 0.524}, "added_resistance_fOhm_m2": {"r²SCAN": 0.067, "PBEsol": 0.07, "LAK": 0.067}, "added_as_percent_of_the_clean": {"r²SCAN": 13, "PBEsol": 16, "LAK": 13}, "agreement": "All 3 methods with a value have it raise the resistance, by 13% to 16%.", "in_r²SCAN": {"guest's_neighbours_within_1.25_times_its_shortest_bonds_A": {"Cu": [2.29, 2.42], "Al": [2.52, 2.6, 2.62, 2.62, 2.62, 2.64, 2.73]}, "widening_over_the_clean_boundary_A": 0.03, "grains'_slide_from_the_start_A": 0.04, "largest_change_in_a_distance_under_3.5_A_from_the_start_A": 0.03, "guest's_Bader_charge_e": -1.99}, "notes_on_the_results": {"doubts": ["In r²SCAN and PBEsol and LAK this cell or the clean one lacks the second, refined self-consistent run, so their difference is less sure."]}}, {"guests_per_nm2": 2.2, "guests'_spacing_along_their_rows_and_between_those_A": [4.8, 9.5], "doubts": ["Some of these results are doubtful; see the notes after them."], "results": {"r²SCAN": {"specific_resistance_fOhm_m2": 0.629, "conductance_per_fOhm_m2": 0.5845, "perfect_crystal's_ballistic_conductance_per_fOhm_m2": 0.924, "percent_of_channels_reflected": 36.8, "program's_estimate_of_the_k_sum's_error_in_the_conductance_percent": 0.8}, "PBEsol": {"specific_resistance_fOhm_m2": 0.57, "conductance_per_fOhm_m2": 0.619, "perfect_crystal's_ballistic_conductance_per_fOhm_m2": 0.956, "percent_of_channels_reflected": 35.3, "program's_estimate_of_the_k_sum's_error_in_the_conductance_percent": 0.7}, "LAK": {"specific_resistance_fOhm_m2": 0.656, "conductance_per_fOhm_m2": 0.569, "perfect_crystal's_ballistic_conductance_per_fOhm_m2": 0.908, "percent_of_channels_reflected": 37.3, "program's_estimate_of_the_k_sum's_error_in_the_conductance_percent": 0.8}}, "clean_boundary's_specific_resistance_fOhm_m2": {"r²SCAN": 0.502, "PBEsol": 0.447, "LAK": 0.524}, "added_resistance_fOhm_m2": {"r²SCAN": 0.127, "PBEsol": 0.123, "LAK": 0.132}, "added_as_percent_of_the_clean": {"r²SCAN": 25, "PBEsol": 27, "LAK": 25}, "agreement": "All 3 methods with a value have it raise the resistance, by 25% to 27%.", "in_r²SCAN": {"guest's_neighbours_within_1.25_times_its_shortest_bonds_A": {"Cu": [2.33, 2.47], "Al": [2.55, 2.61, 2.62, 2.63, 2.63, 2.64, 2.69]}, "widening_over_the_clean_boundary_A": 0.08, "grains'_slide_from_the_start_A": 0.26, "largest_change_in_a_distance_under_3.5_A_from_the_start_A": 0.2, "guest's_Bader_charge_e": -2.02}, "notes_on_the_results": {"doubts": ["In r²SCAN and PBEsol and LAK this cell or the clean one lacks the second, refined self-consistent run, so their difference is less sure."]}}], "the_boundary": {"about": "In r²SCAN, for the clean boundary in the periodic bicrystal. A bond joins unlike atoms within 3.2 Å. An atom is disturbed if its neighbours lie, as a root mean square, over a tenth of the shortest bond from their places in either grain.", "lattice_constants_A": [6.001, 6.001, 4.8], "energy_J_m2": 0.273, "excess_volume_A3_per_A2": 0.07, "repeat's_area_A2": 45.5, "the_boundary's_plane_is": "a mirror", "disturbed_atoms_per_nm2": 22.0, "net_bonds_missing_per_nm2": 0.0, "shortest_distances_A": {"bicrystal": {"Al–Al": 2.64, "Al–Cu": 2.38, "Cu–Cu": 2.35}, "bulk": {"Al–Al": 2.7, "Al–Cu": 2.56, "Cu–Cu": 2.4}}}, "structure_at_2.2_guests_per_nm2": {"guest's_place_among_the_atoms_between_counted_from_0": 27, "repeat_in_the_plane_A": [[4.7997, 0.0, 0.0], [2.3999, 9.4891, 0.0]], "lower_crystal": {"fills_the_heights_below_A": 2.867, "vectors_A": [[4.7997, 0.0, 0.0], [-2.3999, 9.4891, 0.0], [-2.3999, 3.7956, 1.8978]], "atoms_A": [["Cu", 5.995, 8.485, 3.816], ["Cu", 8.395, 8.485, 3.816], ["Al", 4.795, 5.033, 5.974], ["Al", 7.195, 10.038, 5.454], ["Al", 4.795, 8.225, 6.058], ["Al", 7.195, 6.847, 5.369]]}, "atoms_between_A": [["Al", 4.794, 3.049, 3.48], ["Al", 4.794, 6.245, 3.543], ["Cu", 5.998, 8.484, 3.806], ["Cu", 3.598, 8.486, 3.813], ["Al", 2.402, 1.23, 4.076], ["Al", 2.396, 4.409, 4.163], ["Al", 2.398, 6.84, 5.339], ["Al", 4.799, 0.531, 5.464], ["Cu", 1.199, 2.765, 5.724], ["Cu", 3.598, 2.764, 5.732], ["Al", 4.793, 5.007, 5.944], ["Al", 4.796, 8.226, 6.044], ["Al", 2.407, 1.126, 7.294], ["Al", 2.403, 4.334, 7.332], ["Cu", 5.991, 6.585, 7.554], ["Cu", 3.594, 6.572, 7.578], ["Al", 2.404, 8.814, 7.871], ["Al", 4.797, 2.456, 7.969], ["Al", 4.822, 4.905, 9.054], ["Al", 4.798, 8.099, 9.218], ["Cu", 1.224, 0.811, 9.569], ["Cu", 3.611, 0.83, 9.587], ["Al", 2.377, 3.068, 9.678], ["Al", 2.36, 6.355, 9.753], ["Al", 4.838, 2.394, 11.079], ["Al", 2.469, 8.654, 11.133], ["Cu", 1.228, 4.677, 11.328], ["Si", 3.559, 4.679, 11.363], ["Al", 4.925, 6.912, 11.65], ["Al", 2.465, 0.572, 11.901], ["Al", 4.914, 3.866, 13.362], ["Cu", 3.666, 8.218, 13.377], ["Cu", 6.077, 8.256, 13.393], ["Al", 4.884, 1.003, 13.413], ["Al", 2.424, 5.913, 13.464], ["Al", 2.511, 2.737, 13.829], ["Al", 2.472, 0.323, 15.014], ["Al", 4.864, 6.721, 15.048], ["Cu", 3.66, 4.516, 15.342], ["Cu", 1.296, 4.509, 15.369], ["Al", 2.471, 8.493, 15.668], ["Al", 4.875, 2.284, 15.738], ["Al", 2.475, 6.112, 16.923], ["Al", 2.478, 2.925, 17.02], ["Cu", 1.274, 0.652, 17.239], ["Cu", 3.672, 0.65, 17.244], ["Al", 4.875, 7.907, 17.515], ["Al", 4.871, 4.718, 17.605], ["Al", 4.873, 2.29, 18.803], ["Al", 2.474, 8.596, 18.894], ["Cu", 3.674, 6.356, 19.145], ["Cu", 6.074, 6.355, 19.146], ["Al", 2.474, 4.121, 19.424], ["Al", 2.474, 0.912, 19.488], ["Al", 4.876, 7.989, 20.697], ["Al", 4.874, 4.793, 20.782], ["Cu", 3.674, 2.549, 21.037], ["Cu", 1.275, 2.548, 21.037], ["Al", 0.075, 0.306, 21.3], ["Al", 2.476, 6.605, 21.385], ["Al", 2.474, 4.186, 22.59], ["Al", 2.475, 0.988, 22.671], ["Cu", 3.674, 8.237, 22.94], ["Cu", 6.077, 8.237, 22.94], ["Al", 4.875, 5.997, 23.205], ["Al", 4.874, 2.799, 23.278]], "upper_crystal": {"fills_the_heights_above_A": 23.884, "vectors_A": [[-4.7997, 0.0, 0.0], [2.3999, -9.4891, 0.0], [2.3999, -3.7956, 1.8978]], "atoms_A": [["Cu", 1.275, 0.639, 17.242], ["Cu", -1.125, 0.639, 17.242], ["Al", 2.475, 4.09, 19.4], ["Al", 0.075, -0.915, 18.88], ["Al", 2.475, 0.899, 19.484], ["Al", 0.075, 2.277, 18.795]]}}, "notes_on_the_results": {"doubts": ["Its disturbed atoms lie in separate layers, or spread over more than 9 Å, so it may include a fault beside the named boundary, and its values are those of the whole.", "In r²SCAN the guest hardly binds to this boundary, if at all, so it wouldn't gather there. Its site lies 2.0 Å from the plane."]}, "run_times": ["r²SCAN relaxation between two leads, in our DFT code (114 atoms): 16 s on one H200.", "r²SCAN relaxation of a bicrystal and its third vector, in our DFT code, 2 runs (84 to 168 atoms): 53 to 138 s each on 32 vCPUs (AMD EPYC 9755).", "r²SCAN relaxation of a bicrystal and its third vector, in our DFT code, 2 runs (84 to 168 atoms): 10 to 11 s each on one H100.", "r²SCAN relaxation between two leads, in our DFT code, 2 runs (114 to 228 atoms): 113 to 293 s each on 32 vCPUs (AMD EPYC 9755).", "r²SCAN transmission in our DFT code, 2 runs (162 to 324 atoms): 82 to 400 s each on one H100.", "PBEsol transmission in our DFT code (324 atoms): 340 s on one H100.", "LAK transmission in our DFT code, 2 runs (162 to 324 atoms): 117 to 514 s each on one H100.", "PBEsol transmission in our DFT code, 2 runs (162 atoms): 914 to 3,715 s each on 32 vCPUs (AMD EPYC 9755, Intel Xeon).", "r²SCAN transmission in our DFT code (162 atoms): 3,291 s on 32 vCPUs (Intel Xeon).", "LAK transmission in our DFT code (162 atoms): 2,538 s on 32 vCPUs (AMD EPYC)."]}